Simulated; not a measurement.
{"formula": "Ge3TeSe2", "space_group": "Cmc2_1", "property": "relaxed structure and formation energy", "method": {"name": "r²SCAN+rVV10", "program": "dft", "known_error": "On layered crystals in our tests, it missed measured formation enthalpies by 0.08 eV per atom and volumes by 1.9% on average. Its competing phases and elements may have used any of our builds. Put on one zero, their energies agreed within 0.13 meV per atom in nine of ten, but about one magnetic run in fifty ended in another state."}, "notes": ["A learned potential took the relaxation's first steps, and DFT finished it. No distortion of lower symmetry was looked for, except any that an order of spins or orbitals brings, so the crystal may be unstable against one.", "The values with spin–orbit coupling rest on a further run, with no atom moved. All the others leave it out.", "The hull is built from a list of measured and predicted phases of these elements, in the same method. Most of those were relaxed by a learned potential and then loosely by DFT, which in a few left the potential's cell as it was.", "A label such as Ge1 counts that element's sites, in the structure's order.", "The formation energy is relative to diamond Ge, trigonal Te and trigonal Se."], "caution": "Some of these results are doubtful; see the notes after them.", "values": {"formation_energy_eV_per_atom": -0.035, "energy_above_hull_meV_per_atom": 149, "cohesive_energy_eV_per_atom": 3.38, "band_gap_eV": 0.31, "gap_is_direct": false, "least_direct_gap_eV": 0.57, "density_g_per_cm3": 4.54, "volume_Å3_per_atom": 30.72, "magnetic_order": "none", "formation_energy_with_spin_orbit_eV_per_atom": -0.031, "band_gap_with_spin_orbit_eV": 0.29, "least_direct_gap_with_spin_orbit_eV": 0.54, "dimensions_of_bonding": 2, "is_polar": true, "nearest_neighbours_Å": {"Ge–Se": 2.52, "Ge–Te": 2.73}, "neighbours": {"Ge1": "2 Se at 2.52 Å (95° apart) and 2 Te at 2.86 and 3.15 Å [GeSe₂Te₂, with angles of 90, 95, 97 and 170°; 1 more Te at 3.71 Å]", "Ge2": "2 Se at 2.54 and 2.64 Å and 1 Te at 2.73 Å [GeSe₂Te trigonal pyramid]", "Te": "4 Ge (2 at 2.73, 1 at 2.86 and 1 at 3.15 Å)", "Se": "3 Ge (1 at 2.52, 1 at 2.54 and 1 at 2.64 Å)"}, "shortest_distances_of_other_pairs_Å": {"Ge–Ge": 3.64}, "lowest_mixture_of_other_formulas": [{"formula": "GeSe", "space_group": "R-3m", "share_of_atoms": 0.667, "formation_energy_eV_per_atom": -0.242, "structure_is_from": "Alexandria"}, {"formula": "GeTe", "space_group": "R-3m", "share_of_atoms": 0.333, "formation_energy_eV_per_atom": -0.069, "structure_is_from": "Alexandria"}], "energy_above_that_mixture_meV_per_atom": 149}, "structure": {"cell": {"a": 11.154, "b": 11.047, "c": 5.984}, "sites": [["Ge", "4a", 0, 0.18, 0], ["Ge", "8b", 0.174, 0.3274, 0.4691], ["Te", "4a", 0, 0.1556, 0.5239], ["Se", "8b", 0.1665, 0.3332, 0.0278]], "relaxed_in": "r²SCAN+rVV10", "before_relaxation": {"source": "a calculated one from the Alexandria database", "space_group": "Cmc2_1", "cell": {"a": 11.394, "b": 11.449, "c": 6.063}, "sites": [["Ge", "4a", 0, 0.1788, 0], ["Ge", "8b", 0.1713, 0.3229, 0.4684], ["Te", "4a", 0, 0.1539, 0.523], ["Se", "8b", 0.1662, 0.3288, 0.0268]]}}, "notes_on_the_results": {"notes": ["With a gap as narrow as this crystal's, r²SCAN+rVV10 can put the wrong valley lowest, as it does in Ge.", "In a separate calculation of its elastic constants at 0 K, a strain lowered the structure's energy, so it came out mechanically unstable. These values are for it undistorted.", "Through its 2 Te and 2 Se, Ge1 shares edges with 2 Ge, and corners with 6 Ge (Ge–Se/Te–Ge 92 to 170°). Through its 1 Te and 2 Se, Ge2 shares an edge with 1 Ge, and corners with 5 Ge (Ge–Se/Te–Ge 90 to 96°).", "The strongest bonds, judged by their lengths, form layers, and the shortest contact between those is Ge–Te at 3.71 Å.", "Another structure of this formula, one from OQMD in space group P3m1, lies 94 meV per atom below the crystal. That structure has a formation energy of −0.129 eV per atom and 24.3 Å³ per atom, and is listed with 6 atoms in its primitive cell. On its own mesh of k-points, that structure's gap is 0.7 eV in r²SCAN+rVV10 (a full calculation, which looks between those k-points, may find it up to 1 eV narrower, or closed).", "The GeSe in the mixture lies 29 meV per atom below a measured form, which is in space group Pnma (COD 1528768).", "No moments survive from a start with parallel spins.", "The band gap is indirect, from a point near k = (0.58, 0, 0) to the zone-boundary point k = (1, 0, 0). At their nearest, the two edges' k-points lie 0.23 Å⁻¹ apart. The least direct gap lies at a point near k = (0.85, 0, 0). Here k is in the reciprocal axes of the conventional cell.", "In r²SCAN+rVV10, a gap as narrow as this crystal's is often half the real one, or less."]}, "run_times": {"relaxation_and_ground_state": ["The learned potential PET-MAD, first guess at the structure, which DFT may not use (12 atoms): 15 s on 4 vCPUs (AMD EPYC).", "r²SCAN+rVV10 single point, 4 runs (12 atoms): from 14 s (48 k-points, light settings) to 24 s (48 k-points, spin-polarised, light settings) on 4 vCPUs (AMD EPYC), summing to 77 s.", "r²SCAN+rVV10 relaxation, 2 runs (12 atoms): 15 s (48 k-points, 9 steps) and 22 s (120 k-points, 6 steps) on 16 vCPUs (AMD EPYC).", "r²SCAN+rVV10 single point with band energies, 3 runs (12 atoms, 64 k-points): from 13 s (bands at 37 k-points) to 20 s (bands at 86 k-points) on 16 vCPUs (AMD EPYC), summing to 47 s.", "r²SCAN+rVV10+SOC single point with band energies (12 atoms, 48 k-points, bands at 14 k-points): 26 s on 16 vCPUs (AMD EPYC).", "Together these used 35 vCPU-minutes."]}}